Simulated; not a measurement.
{"material": "amorphous Hf₅₁Y₂₈Al₂₁ oxynitride with 47% N", "nominal_atomic_percent": {"Al": 8.67, "Hf": 21.07, "N": 27.59, "O": 31.11, "Y": 11.57}, "how_its_cells_were_made": "The learned potential PET-MAD-S 1.6 cooled 6 melts of about 100 atoms (starting temperature 4400 to 4500 K) at 98 to 99 K/ps, with its pressure corrected to DFT's, to 45% of their starting temperature, and then to 300 K in a few ps. VASP, in r²SCAN+rVV10 without spin, then relaxed each glass's atoms and volume at 0 K. Springs kept the hot anions from pairing. So fast a quench leaves more disorder than a real glass has, and the composition may really crystallise or unmix.", "cell": "Number 3 of 6. One cell's values scatter about the glass's.", "atoms_in_the_cell": {"Al": 8, "Hf": 21, "N": 27, "O": 30, "Y": 11}, "structure": {"method": "A learned potential's quench, last relaxed in r²SCAN+rVV10 by our DFT code.", "cubic_cell_side_angstrom": 10.885, "positions_angstrom": {"Al": [[9.44, 3.45, 1.94], [2.28, 3.64, 9.37], [0.23, 10.27, 6.48], [10.04, 6.63, 2.94], [4.2, 7.24, 1.92], [4.32, 5.92, 10.0], [10.65, 9.41, 3.86], [7.7, 8.84, 5.57]], "Hf": [[2.41, 5.9, 6.66], [8.26, 9.54, 8.87], [10.77, 4.39, 4.25], [7.28, 6.38, 3.34], [7.27, 6.54, 8.25], [1.49, 2.46, 6.39], [2.15, 7.73, 4.05], [4.7, 8.92, 9.04], [8.58, 0.82, 4.19], [4.74, 3.74, 6.94], [5.98, 0.79, 6.48], [6.06, 2.62, 3.78], [5.11, 6.92, 5.92], [9.69, 0.7, 0.11], [0.68, 1.62, 2.74], [5.67, 9.85, 3.72], [10.32, 8.7, 1.01], [1.35, 0.2, 9.17], [8.94, 1.7, 7.36], [6.54, 10.86, 0.79], [10.37, 4.49, 8.13]], "N": [[2.6, 3.77, 7.52], [7.67, 2.12, 5.72], [9.58, 2.71, 3.62], [3.45, 4.36, 10.57], [6.47, 9.46, 9.9], [0.37, 8.03, 2.76], [0.56, 10.1, 0.07], [10.55, 4.99, 2.16], [7.07, 10.45, 5.17], [8.61, 7.1, 1.83], [6.77, 0.86, 2.84], [1.37, 5.76, 4.84], [10.18, 0.0, 2.88], [2.75, 9.65, 9.15], [4.17, 7.62, 0.08], [10.53, 3.34, 6.47], [3.67, 8.71, 2.94], [3.23, 7.74, 5.96], [4.85, 2.48, 5.43], [6.43, 7.81, 4.59], [1.49, 0.6, 7.1], [4.09, 5.22, 5.6], [8.11, 8.31, 7.26], [9.28, 5.87, 4.51], [8.73, 3.39, 8.63], [6.24, 5.68, 9.83], [1.06, 9.28, 5.15]], "O": [[10.5, 2.25, 1.07], [7.77, 1.38, 10.83], [7.6, 0.3, 7.89], [3.19, 6.5, 8.63], [5.75, 6.42, 2.12], [0.62, 6.31, 7.69], [8.19, 4.0, 0.86], [2.95, 6.12, 2.56], [2.13, 1.9, 9.86], [0.29, 7.08, 0.05], [9.25, 8.74, 4.71], [10.88, 9.14, 7.86], [4.62, 0.39, 0.54], [8.7, 9.82, 0.34], [8.99, 5.76, 7.39], [4.47, 10.82, 4.98], [5.52, 7.57, 7.78], [4.69, 3.17, 2.52], [9.83, 0.42, 5.93], [4.91, 10.34, 7.58], [6.86, 4.48, 3.96], [1.92, 3.39, 2.05], [2.26, 0.72, 2.01], [1.52, 2.65, 4.42], [5.77, 2.49, 8.14], [0.65, 4.4, 9.82], [8.51, 7.41, 9.78], [10.02, 0.63, 9.03], [6.3, 9.21, 1.88], [6.37, 5.25, 6.85]], "Y": [[10.1, 7.37, 6.32], [1.4, 7.82, 9.16], [6.74, 7.6, 0.41], [3.09, 9.97, 6.35], [9.33, 5.69, 0.14], [1.65, 5.26, 0.96], [2.95, 9.81, 1.02], [8.09, 4.32, 5.81], [3.47, 2.32, 0.91], [6.93, 3.33, 9.9], [3.21, 4.22, 3.78]]}}, "density": {"method": "The volume that VASP's r²SCAN+rVV10 gave after the learned potential's quench.", "known_error": "It was 4% from the measured density (root mean square) in 45 oxide glasses and dense films.", "g_per_cm3": 7.47}, "thermal_conductivity": {"method": "Calculated by the harmonic theory of Allen and Feldman, in r²SCAN+rVV10 without spin, by our plane-wave PAW DFT code. That relaxed the cell's atoms again at its volume, to 0.003 eV/Å, and found its force constants by perturbation theory, at 500 eV and Γ. They were interpolated to 4×4×4 wavevectors, with the long-ranged forces of the Born charges. A mode's diffusivity sums its couplings to the others by the heat flux, and we gave that sum's delta function a Gaussian's standard deviation of 1.2 meV, which is four spacings of the lower half of the modes. The modes have Bose–Einstein statistics, and the structure is frozen at every temperature. Anharmonicity, the long free paths of sound waves, any electrons' heat and a film's interfaces are left out.", "known_error": "It usually reads low, and it failed its check on films. For about 55 bulk oxide glasses at room temperature, it gave a median 0.8 of the measured value, and 0.65 to 1.1 for eight in ten. About a quarter of those were measured as diffusivities, which we multiplied by our own heat capacities. For 19 oxide and nitride films the median was 0.8 too, but that range was 0.5 to 1.6, and it predicted the changes between one laboratory's films no better than assuming none. In–Zn and In–Ga–Zn oxides read 0.45 to 0.75, and no oxide of Hf or Zr could be checked. Other temperatures are nearly unchecked, and the cold values can be much lower still, as Si₃N₄'s was at 100 K.", "at_300_k_w_per_m_k": 0.769, "along_x_y_and_z_at_300_k_w_per_m_k": [0.765, 0.772, 0.769], "by_temperature_w_per_m_k": {"100 K": 0.392, "150 K": 0.53, "200 K": 0.635, "250 K": 0.713, "300 K": 0.769, "400 K": 0.84, "500 K": 0.88, "600 K": 0.904}}, "dielectric_response": {"method": "Perturbation theory in r²SCAN+rVV10 by our DFT code, on a shifted 2×2×2 mesh, with the ions' part from the harmonic modes at Γ. One soft mode can dominate that part in a cell.", "known_error": "These weren't themselves checked against measurements. In 356 oxide cells both constants were a median 2% above those of a method in VASP, whose static constant erred by about 25% against measured oxides. That one was 1.6 to 1.8 times too high for five of nine films with much La or Zr, and only 0.4 to 0.6 of the four highest measured constants, those of Nb₂O₅, SrTa₂O₆, LaLuO₃ and a bismuth borate.", "electronic_dielectric_constant": 5.28, "static_dielectric_constant": 23.8, "mean_born_charges_e": {"Al": 2.61, "Hf": 4.71, "N": -3.12, "O": -2.59, "Y": 3.84}}, "run_times": ["r²SCAN+rVV10 relaxation, perturbation theory with a field and Allen–Feldman sums in our DFT code (97 atoms): 699 s on 16 vCPUs (AMD EPYC)."]}